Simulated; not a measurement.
{"formula": "K2TiHF7", "space_group": "P2_1/m", "property": "lattice thermal conductivity", "of": {"temperature_K": 600}, "method": {"name": "the phonons' Boltzmann equation by relaxation times, with three-phonon and isotope scattering, and wave-like tunnelling between branches, on forces from r²SCAN", "program": "The DFT code and phono3py 4.13, with our own scripts for the force constants", "known_error": "In our tests near 300 K, some in PBEsol, crystals that were too anharmonic for this method or had imaginary modes came out at 0.3 to 4 times the measured value."}, "notes": ["The crystal is taken as perfectly ordered, and any mixing of its elements on one kind of site, as in a solid solution, would usually lower the conductivity, and greatly if their masses differ widely.", "Hydrogen's zero-point motion is large, and its effect on the force constants is left out. An element's sites are numbered in the order in which the structure lists them.", "Wavevectors q are in the reciprocal axes of the conventional cell.", "The remaining notes are on the crystal's structure and ground state.", "The gap of a halide in r²SCAN is typically 25 to 35% too narrow, by our tests."], "caution": "Some of these results are doubtful; see the notes after them.", "values": {"conductivity_W_per_m_K": null}, "structure": {"cell": {"a": 6.247, "b": 5.897, "c": 8.795, "beta": 99.77}, "sites": [["K", "2e", 0.1785, 0.25, 0.166], ["K", "2e", 0.7658, 0.25, 0.5098], ["Ti", "2e", 0.3046, 0.25, 0.7137], ["H", "2e", 0.656, 0.25, 0.957], ["F", "2e", 0.2138, 0.25, 0.4993], ["F", "2e", 0.4091, 0.25, 0.93], ["F", "2e", 0.8097, 0.25, 0.9565], ["F", "4f", 0.0989, 0.027, 0.727], ["F", "4f", 0.4908, 0.5267, 0.312]], "relaxed_in": "r²SCAN", "starting_structure": "a calculated one from the Materials Project"}, "ground_state": {"method": "r²SCAN", "program": "dft", "energy_above_hull_meV_per_atom": 0, "magnetic_order": "none"}, "notes_on_the_results": {"notes": ["The conductivity isn't settled, since the fitted force constants give imaginary phonons, among them one of 8i cm⁻¹ at q = (0, 0, 1/6) (in the Brillouin zone of P2_1/m), moving the atoms mostly along b, with 67% of its kinetic energy on F (28% on F3 and 14% on F4), 21% on K (12% on K1) and 11% on Ti, which may be the fit's error or a real instability.", "With the imaginary modes simply left out, phono3py gives 0.59 W/(m K) at 600 K, as a mean over directions, with principal values from 0.49 to 0.76. That is by relaxation times and tunnelling, and without four-phonon scattering. It may be far off, and counts as no value. In our test in DFT, five real crystals with modes of up to 110i cm⁻¹ came out at 0.3 to 1.9 times their measured conductivities.", "Its harmonic spectrum, by frozen waves, leaves it unsettled whether any mode is imaginary. The lowest came out at 6i cm⁻¹ at q = (0, 1/8, 0)."]}, "run_times": {"this_property": ["Drawing of randomly displaced supercells: 3 s on 4 vCPUs (AMD EPYC).", "r²SCAN single point, 62 runs: from 8 s (88 atoms, 4 k-points) to 24 s (110 atoms, 6 k-points) on 16 vCPUs (AMD EPYC), summing to 14 min.", "r²SCAN single point, 12 runs: from 17 s to 26 s (both of those: 66 atoms, 4 k-points) on 4 vCPUs (AMD EPYC), summing to 4.2 min.", "r²SCAN DFPT permittivity and Born charges with their ground state (22 atoms, 36 k-points, further k-points of its own for the field's response): 14 s on 16 vCPUs (AMD EPYC).", "phono3py, harmonic phonons, after a fit of force constants to given forces (22 atoms, 315 q-points): 3.1 min on 16 vCPUs (AMD EPYC).", "phono3py, phonon Boltzmann transport by relaxation times with three-phonon scattering, after a fit of force constants to given forces (22 atoms, 315 q-points): 7.0 min on 16 vCPUs (AMD EPYC).", "Together these used 6.7 vCPU-hours."]}}